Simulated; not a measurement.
{"formula": "Au2GaSn", "space_group": "Pmmn", "property": "electric field gradients and quadrupole couplings", "method": {"name": "r²SCAN", "program": "dft", "known_error": "These runs use's own PAW data, which differ from the ground state's."}, "notes": ["The gradients are for atoms at rest. Vzz is the tensor's principal value of largest size. A coupling is the size of eQVzz/h, for the isotope's tabulated quadrupole moment Q (Stone, IAEA, INDC(NDS)-0833, 2021).", "Spin–orbit coupling is left out, which can move the gradients at and beside Au and Sn. In our tests it moved some heavy elements' by next to nothing, and Bi's in Bi₂Se₃ by over half."], "caution": "Some of these results are doubtful; see the notes after them.", "structure": {"origin_choice": 2, "cell": {"a": 4.12, "b": 5.641, "c": 7.146}, "sites": [["Au", "4e", 0.25, 0.5038, 0.2289], ["Ga", "2a", 0.25, 0.25, 0.9169], ["Sn", "2b", 0.25, 0.75, 0.5845]], "relaxed_in": "r²SCAN", "starting_structure": "a calculated one from the Alexandria database"}, "values": {"sites": {"Au": {"Vzz_1e21_V_per_m2": -13.2, "asymmetry": 0.08, "Vzz_axis": "along b (towards a neighbouring Au)", "isotope": "197Au", "quadrupole_coupling_size_MHz": 174, "highest_NQR_line_MHz": 87.3}, "Ga": {"Vzz_1e21_V_per_m2": -1.01, "asymmetry": 0.06, "isotope": "69Ga", "quadrupole_coupling_size_MHz": 4.19, "highest_NQR_line_MHz": 2.09}, "Sn": {"Vzz_1e21_V_per_m2": -1.8, "asymmetry": 0.87}}}, "ground_state": {"method": "r²SCAN", "program": "dft", "energy_above_hull_meV_per_atom": 23, "magnetic_order": "none"}, "notes_on_the_results": {"notes": ["Among the atoms of Au, Vzz lies along 2 different directions.", "By Löwdin's projections in the DFT code, Au's d orbitals hold 9.59 electrons, and dxy + dx²−y² − (dxz + dyz)/2 − dz² is 0.00, with z along the axis of Vzz. These counts move charge from anions to cations, so they compare only between sites with like neighbours, and to about 0.03 electron. A positive imbalance makes Vzz more positive, but uneven p orbitals, which aren't counted, often outweigh it.", "The gradient at Au is less sure than the known error says. Those of linear gold(I) were 11 to 38% too small, and those of square-planar gold(III) up to 1.9 mm/s off, most of all where the measured one is near zero.", "At Ga and Sn, a coarser mesh of k-points may change the gradient by up to a quarter, or by 0.04 × 10²¹ V/m² where it is small.", "Where the asymmetry is near 1, Vzz's sign and axis say little."]}, "run_times": {"this_property": ["r²SCAN single point with electric field gradients (8 atoms, 2,240 k-points): 82 s on 4 vCPUs (Intel Xeon).", "r²SCAN single point with electric field gradients on a coarser k-mesh as a check (8 atoms, 1,056 k-points): 93 s on 4 vCPUs (Intel Xeon).", "r²SCAN single point (8 atoms, 540 k-points): 31 s on 4 vCPUs (AMD EPYC).", "Together these used 14 vCPU-minutes."]}}